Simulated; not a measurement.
{"formula": "ZrTi3Sb2P2", "space_group": "P3m1", "property": "phonon-limited electrical resistivity", "method": {"name": "Harmonic phonons and their coupling to the electrons by linear response in PBEsol, with spin–orbit coupling, and then the Boltzmann equation, whose result our own script scales to the converged plasma energy", "program": "dft", "known_error": "In our tests on 16 heavy metals it gave 0.6 to 1.3 times the measured resistivities, and typically 0.85 times."}, "notes": ["Zr and Ti are ordered here on sites with like surroundings, over which a real sample may mix them at random. The resistivity is the ordered model's. Scattering by disorder is left out, and can far outweigh the phonons', so the disordered alloy's may be many times higher.", "The mesh of phonons stands for a supercell 13 Å wide. The electrons' smearing of 0.4 eV, with which the phonons were calculated, can hide a weak charge-density wave. For the sums over the Fermi surface, the phonons and their coupling were interpolated onto a much denser mesh.", "The resistivity that is given without an axis is the inverse of the conductivity's mean over directions, the mean free path is a mean too, and the plasma energy a root mean square.", "In our tests on 19 superconductors, which were without spin–orbit coupling, λ in PBEsol missed the value inferred from experiment by a factor of 1.4 on average.", "It's in PBEsol since we don't run r²SCAN's linear response with spin–orbit coupling."], "caution": "Some of these results are doubtful; see the notes after them.", "structure": {"cell": {"a": 3.693, "c": 12.753}, "sites": [["Zr", "1a", 0, 0, 0], ["Ti", "1a", 0, 0, 0.3041], ["Ti", "1b", "1/3", "2/3", 0.4995], ["Ti", "1b", "1/3", "2/3", 0.7904], ["Sb", "1a", 0, 0, 0.6449], ["Sb", "1b", "1/3", "2/3", 0.1601], ["P", "1c", "2/3", "1/3", 0.4019], ["P", "1c", "2/3", "1/3", 0.8859]], "relaxed_in": "r²SCAN", "starting_structure": "a calculated one from the Open Quantum Materials Database"}, "values": {"resistivity_300K_microohm_cm": 36, "resistivity_by_axis_300K_microohm_cm": {"a": 34, "c": 41}, "resistivity_rise_300K_percent_per_K": 0.4, "resistivity_77K_microohm_cm": 3.7, "resistivity_of_8nm_wire_along_best_of_three_axes_300K_microohm_cm": 69, "current_weighted_mean_free_path_300K_nm": 12, "drude_lifetime_300K_fs": 32, "electronic_thermal_conductivity_by_wiedemann_franz_300K_W_per_m_K": 20, "plasma_energy_eV": 2.1, "plasma_energy_by_axis_eV": {"a": 2.2, "c": 1.8}, "root_mean_square_fermi_speed_1e6_m_per_s": 0.31, "states_of_both_spins_at_fermi_level_per_eV_per_atom": 0.3, "electron_phonon_coupling_lambda": 0.13, "transport_electron_phonon_coupling": 0.15, "phonon_energy_below_which_half_of_the_transport_coupling_lies_meV": 27, "phonon_energy_below_which_half_of_the_resistivity_at_77K_lies_meV": 19}, "ground_state": {"method": "r²SCAN", "program": "dft", "energy_above_hull_meV_per_atom": 9, "magnetic_order": "none"}, "notes_on_the_results": {"notes": ["The values aren't for the structure given, but for the one to which it relaxes again in PBEsol without spin–orbit coupling, where its volume is 3.1% smaller.", "In μΩ cm, the resistivity is 1207 times the transport coupling, λ_tr, over the square of the plasma energy in eV, times 0.91 for how fully 300 K excites the phonons, and times 0.96 for the rest: the current favours the states that scatter least, and the bands change within kT of the Fermi level. The rise with temperature and the value at 77 K are by Ziman's formula, which at 77 K lay 10 to 80% above the full Boltzmann equation in our tests.", "The wire is a square one along a, the best of three directions at right angles, whose walls scatter every electron diffusely. Wires in other directions may differ: in our two tests on cubic metals, they gave up to 7% more in NiAl, and about twice as much in ReO₃.", "The mean free path isn't scaled to the converged plasma energy, and its convergence with the mesh for the Fermi surface wasn't checked. With an eighth of the points on the mesh for the Fermi surface, the resistivity comes out within 1%, and the wire's differs by 1%. The full mesh's density of states is within 3% of the converged one. The phonons' own mesh wasn't refined. At q = (0, 0, 0.5) and q = (0.5, 0, 0.5) in the reciprocal axes of the cell that is given, where a distortion would double the primitive cell, the phonons are merely interpolated, so an instability there could be missed."]}, "run_times": {"this_property": ["PBEsol single point, 2 runs (8 atoms): 6 s (72 k-points) and 18 s (784 k-points) on 4 vCPUs (Intel Xeon).", "PBEsol relaxation (8 atoms, 300 k-points, 6 steps): 14 s on 4 vCPUs (Intel Xeon).", "PBEsol+SOC DFPT electron–phonon coupling with its ground state, Boltzmann resistivity and Eliashberg equations (8 atoms, 432 k-points, 16-point q-mesh, 8,192-point fine k- and q-mesh): 46 min on 60 vCPUs (Intel Xeon).", "Together these used 46 vCPU-hours."]}}